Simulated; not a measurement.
{"formula": "HfTaCo4", "space_group": "F-43m", "property": "optical response and colour of a metal", "method": {"name": "r²SCAN", "program": "dft", "known_error": "In our tests on 21 metals, its reflectance near 633 nm missed the measured one by 4 percentage points in the median, but by 19 to 28 in copper, TiN and AuAl₂, and in an earlier test by 38 in VN."}, "notes": ["The spectrum is that of independent particles, without local fields or spin–orbit coupling. The free electrons' damping isn't calculated, but taken as 0.1 eV. The transitions between bands are smeared by 0.1 eV, and their lifetimes, which would smooth peaks and dips, are left out.", "A reflectance is a flat surface's at normal incidence, and the colour is that of its mirror reflection in daylight. They and ε are means over polarisations. The film is free-standing and has that mean ε, and the sunlight is AM1.5G. The sphere is far smaller than the wavelength, and a value for a range is a mean over photon energy. The dip is the lowest clear local minimum from 390 to 750 nm, and its place is only rough.", "These are the figures of the magnetic order that is given, and can change much with that order. The plasma energy and colour can be far off if the moments are false.", "The lowest plasmon is taken as the first energy at which ε₁ rises through zero with an ε₂ under 2, or under 5 if that zero is sharp. The strongest peak of energy loss can lie far higher. Over 8 eV ε₁ often grazes zero, so the plasmon can be many eV wide, and another zero could have counted. Its energy hasn't been tested against measurement.", "The remaining notes are on the crystal's structure and ground state.", "r²SCAN puts the magnetic metals Cr, Fe and Co too low in energy beside many of their compounds, so one that has been made can seem unstable, most of all where that element is among its competing phases.", "r²SCAN can give a metal moments that are too large, or that the real one lacks, and can choose the wrong order."], "values": {"unscreened_plasma_energy_of_free_electrons_eV": 3.1, "lowest_plasmon_eV": 18.5, "interband_onset_eV": null, "reflectance_percent": {"450 nm": 60, "550 nm": 59, "633 nm": 62, "650 nm": 61}, "permittivity_at_633_nm": {"ε1": -1.1, "ε2": 32}, "dip_in_reflectance": {"wavelength_nm": 520, "reflectance_percent": 57}, "interband_ε2": {"0.5 eV": 71, "0.75 eV": 63, "1 eV": 52, "1.25 eV": 48, "1.5 eV": 38, "2 eV": 32, "3 eV": 22, "5 eV": 7.0}, "plasmonic_quality_−ε1/ε2_at_633_nm": 0.04, "colour_CIELAB": {"L*": 82, "a*": 2, "b*": 0, "C*": 2}, "sunlight_absorbed_by_an_opaque_piece_percent": 37, "daylight_through_a_10_nm_film_percent": 16, "absorption_of_a_small_sphere_in_water_um2_per_um3": {"400 to 700 nm": 11, "700 to 1350 nm": 3.4}, "mean_interband_ε2_from_800_to_2500_nm": 53}, "structure": {"cell": {"a": 6.816}, "sites": [["Hf", "4a", 0, 0, 0], ["Ta", "4c", 0.25, 0.25, 0.25], ["Co", "16e", 0.6248, 0.6248, 0.6248]], "relaxed_in": "r²SCAN", "starting_structure": "a calculated one from the Alexandria database"}, "ground_state": {"method": "r²SCAN", "program": "dft", "energy_above_hull_meV_per_atom": 78, "magnetic_order": "ferromagnetic"}, "notes_on_the_results": {"notes": ["The mean ε₁ first rises through zero at 0.50 eV, but with an ε₂ of 77 that is too damped to count as a plasmon. The lowest zero that is sharp, or has little loss, is the plasmon at 18.50 eV.", "The mean ε₂ of the transitions between bands is already over 1 at 0.3 eV, the lowest energy that is looked at, so no onset is given. A clear window, in which it stays under 1 just above the plasmon, is looked for only where the plasmon lies under 5 eV.", "The absorption of a small sphere of it in water has no strong, clear peak between 0.5 and 5 eV, but rises to 75 μm² per μm³ by 5 eV. The sphere's plasmon needs ε₁ near −3.5 and a small ε₂."]}, "run_times": {"this_property": ["r²SCAN single point with independent-particle optics (6 atoms, 10×10×10 k-mesh, 114 bands, k·p interpolation between the k-points, spin-polarised): 96 s on 4 vCPUs (AMD EPYC)."]}}